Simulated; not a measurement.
{"formula": "SbAs3Se6", "space_group": "P2_1/m", "property": "point defect", "of": {"defect": "Te on Sb's site"}, "method": {"name": "HSE06 supercell at one k-point, with the atoms held where r²SCAN+rVV10 left them after a search in PBEsol, and corrected for its size", "program": "VASP 6.6.1, with our DFT code for the band gap and the permittivities, and pydefect 0.10.1 for the correction", "known_error": "Twenty donors' levels were 0.13 eV from measured ones on average, but the eight deeper than 0.1 eV were 0.3 off and the worst 1.2."}, "notes": ["Charges from +1 to −1 were calculated, in a supercell of 60 atoms whose images lie 11.4 Å apart. There, at one mean-value k-point, away from Γ, VASP relaxed nine defect structures with PBEsol, and then, with r²SCAN+rVV10, the best at each charge that the defect held. A relaxation stops, often at its first step in the second functional, once it is predicted to gain under 4 meV more in the first or 8 meV in the second, and that gain is counted. One that runs out of steps may have up to 50 meV left. The size correction (after Kumagai and Oba) uses a static permittivity of 16 to 118 by axis.", "Only the nearest neighbours are listed, so longer bonds may be left out.", "The remaining notes are on the crystal's structure and ground state.", "Without spin–orbit coupling, a narrow gap in r²SCAN+rVV10 of a compound of Sb, Te, Hg or Tl can be too wide as well as too narrow."], "structure": {"cell": {"a": 11.642, "b": 3.809, "c": 12.126, "beta": 107.32}, "sites": [["Sb", "2e", 0.1679, 0.25, 0.4781], ["As", "2e", 0.3645, 0.25, 0.947], ["As", "2e", 0.5882, 0.25, 0.6299], ["As", "2e", 0.9143, 0.25, 0.1488], ["Se", "2e", 0.14, 0.25, 0.9928], ["Se", "2e", 0.2532, 0.25, 0.2959], ["Se", "2e", 0.5602, 0.25, 0.8944], ["Se", "2e", 0.6041, 0.25, 0.437], ["Se", "2e", 0.7385, 0.25, 0.2149], ["Se", "2e", 0.984, 0.25, 0.6312]], "relaxed_in": "r²SCAN+rVV10", "starting_structure": "a calculated one from the Alexandria database"}, "values": {"host_band_gap_eV": 0.94, "stable_charges": [1, -1], "transition_levels": [{"charges": "+1/-1", "above_valence_band_eV": 0.44, "below_conduction_band_eV": 0.5}]}, "ground_state": {"method": "r²SCAN+rVV10", "program": "our DFT code", "energy_above_hull_meV_per_atom": 27, "magnetic_order": "none"}, "notes_on_the_results": {"notes": ["VASP then ran HSE06 on three of the defect's structures and on the perfect cell, with the atoms held. Those are the states that were stable in r²SCAN or might become so, and the hybrid hasn't tested any other charge. The valence-band top is the perfect cell's highest level, moved by r²SCAN's step from its k-point to the true top, and the gap of 0.9 eV is HSE06's by our DFT code. These values leave out spin–orbit coupling, which narrows the ground state's gap by 0.02 eV.", "As the Fermi level rises through the gap, the defect's charge goes from +1 to −1. (+1/−1) lies 0.44 eV above the valence-band top and 0.50 eV below the conduction-band bottom. It takes more than one electron at once (negative U), and there the charge 0 lies 0.34 eV higher.", "Counting from the valence-band top, the study from r²SCAN+rVV10's energies, in the same gap, has (+1/−1) at 0.42 eV.", "At a charge of +1, it has 6 Se at 2.59 to 3.32 Å, where Sb had 6 Se at 2.67 to 3.22 Å. At a charge of −1, it has 4 Se at 2.65 to 3.14 Å, where Sb had 6 Se at 2.67 to 3.22 Å (of which 2 Se are now 3.36 to 3.45 Å away), and lies 0.3 Å off the site."]}, "run_times": {"this_property": ["Our DFT code, r²SCAN single point (20 atoms, 18 k-points): 13 s on 4 vCPUs (AMD EPYC).", "Our DFT code, r²SCAN single point (20 atoms, 72 k-points): 13 s on 16 vCPUs (AMD EPYC).", "Our DFT code, r²SCAN single point with band energies, 3 runs (20 atoms, 48 k-points): from 11 s (bands at 24 k-points) to 31 s (bands at 92 k-points) on 16 vCPUs (AMD EPYC), summing to 55 s.", "Our DFT code, r²SCAN single point with band energies (20 atoms, 42 k-points, bands at 4 k-points): 30 s on 4 vCPUs (AMD EPYC).", "Our DFT code, HSE06 single point with band energies (20 atoms, 36 k-points, bands at 5 k-points): 81 min on 32 vCPUs (AMD EPYC).", "Our DFT code, r²SCAN DFPT Γ-point phonons, permittivity and Born charges with their ground state (20 atoms, 72 k-points, further k-points of its own for the field's response): 9.3 min on 16 vCPUs (AMD EPYC).", "Our DFT code, r²SCAN DFPT Γ-point phonons with their ground state (20 atoms, 320 k-points): 11 min on 16 vCPUs (AMD EPYC).", "pydefect, finite-size charge corrections, 10 runs: 2 to 3 s each on 4 vCPUs, summing to 24 s.", "Its runs, timed or not, include those on the perfect crystal, and the semilocal search for the defect's structures."]}}